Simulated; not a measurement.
{"formula": "La2Zn5Ge", "space_group": "Cmcm", "property": "orbital make-up of the electronic states", "method": {"name": "r²SCAN, with Löwdin's projections of the states", "program": "our DFT code", "known_error": "In our tests on 61 crystals, our DFT code and VASP agreed within 0.05 eV on a centre and 1 point on a share nine times in ten, but another choice of orbitals often changes a share by 10 to 60% of itself, and typically moves a centre by 0.1 eV, or by 0.3 for an early metal's d and 0.7 for a metal's p."}, "notes": ["Our DFT code projects the states on free atoms' orbitals, made orthogonal by Löwdin's method, and our own script averages over energy, so counts and shares are approximate.", "A shell's centre is the mean energy of the middle 80% of its filled states, over all its element's atoms, and its marks are the means around their 10% and 90% points. Its count includes its share of the bonds, so a formally empty shell has one too.", "In our tests against measurement (in arXiv:1505.05245 and arXiv:2007.11150), r²SCAN put the d states of Zn and Cd 1.6 to 3.2 eV too high.", "Energies are from the Fermi level, and states are counted down to −12 eV, or −17 for La 5d, Zn 3d, Ge 4s and Ge 4p. A shell may have gaps between its marks, so its centre is a mean and needn't be a level. Weight in a distant band can pull a mark far out, and the centre too.", "Densities of states are of both spins, and are converged to about 5%, except beside narrow peaks and in dips. Those at the Fermi level are averaged over about 0.1 eV, so beside a steep edge they take in its tail.", "The rest of the states lies in shells that aren't named, such as most elements' outer s, or in no orbital, as between the atoms. Most metals' empty p shells aren't projected on, so their neighbours' counts and shares take in part of that weight.", "The d shell of La is wide enough to take in part of the neighbours' states, so its weight in the filled states and at the Fermi level can be too high.", "The f shell of La is empty in the free atom, so its count is mixed in from other states, and its weight in the filled states and at the Fermi level depends much on the projection."], "structure": {"cell": {"a": 4.495, "b": 16.336, "c": 8.9}, "sites": [["La", "4a", 0, 0, 0], ["La", "4c", 0, 0.206, 0.25], ["Zn", "4c", 0, 0.404, 0.25], ["Zn", "8f", 0, 0.1846, 0.6082], ["Zn", "8f", 0, 0.3475, 0.5179], ["Ge", "4c", 0, 0.5583, 0.25]], "relaxed_in": "r²SCAN", "starting_structure": "a calculated one from the Alexandria database"}, "values": {"filled_shells": {"La 5d": {"electrons_per_atom": 2.7, "centre_eV": -2.13, "lower_mark_eV": -6.6, "upper_mark_eV": -0.3}, "La 4f": {"electrons_per_atom": 0.2, "centre_eV": -1.38, "lower_mark_eV": -5.1, "upper_mark_eV": -0.2}, "Zn 3d": {"electrons_per_atom": 10.0, "centre_eV": -7.36, "lower_mark_eV": -7.8, "upper_mark_eV": -6.9}, "Ge 4s": {"electrons_per_atom": 1.5, "centre_eV": -8.38, "lower_mark_eV": -9.2, "upper_mark_eV": -4.5}, "Ge 4p": {"electrons_per_atom": 3.5, "centre_eV": -2.13, "lower_mark_eV": -5.0, "upper_mark_eV": -0.8}}, "states_at_the_fermi_level_per_eV_per_atom": 0.47, "mean_states_per_eV_per_atom_in_ranges_from_the_fermi_level": {"−1.5 to 0 eV": 0.54, "−0.3 to 0 eV": 0.43, "0 to 0.3 eV": 0.4, "0 to 1.5 eV": 0.36}, "shares_at_the_fermi_level_percent": {"La 5d": 48, "Ge 4p": 6, "La 4f": 5, "Zn 3d": 1, "the rest": 39}, "states_at_the_fermi_level_per_eV_per_atom_of_its_element": {"La 5d": 0.91, "La 4f": 0.1, "Zn 3d": 0.009, "Ge 4s": 0.009, "Ge 4p": 0.24}}, "ground_state": {"method": "r²SCAN", "program": "our DFT code", "energy_above_hull_meV_per_atom": 0, "magnetic_order": "none"}, "notes_on_the_results": {"notes": ["Within 1.5 eV of the Fermi level the density of states, per eV and atom and averaged over about 0.1 eV, is highest (0.70) at −1.40 eV. It stays above half of that from −2.08 to +0.28 eV, which reaches beyond those 1.5 eV. Within 1.5 eV of the Fermi level it is lowest (0.20) at +0.70 eV."]}, "run_times": {"this_property": ["Our DFT code, r²SCAN single point with density of states (16 atoms, 256 k-points, 1,800-point k-mesh for the density of states): 3.0 min on 16 vCPUs (Intel Xeon)."]}}